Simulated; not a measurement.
{"formula": "Ca3Ga3TaSi2O14", "space_group": "P321", "property": "relaxed structure and ground state", "method": {"name": "PBEsol", "program": "dft", "in_general": "The crystal is relaxed with density functional theory in a plane-wave PAW code, using PBEsol, a GGA functional, with spin. DFT starts from a learned potential's guess (PET-MAD or PET-OMat) where that lies near the starting structure, and from the starting structure too where the guess goes far. A few collinear magnetic orders are tried wherever a moment survives, and the relaxation keeps the starting symmetry unless such an order lowers it. All this is at 0 K, for perfectly ordered crystals, without zero-point energy, spin–orbit coupling, a Hubbard U or long-range dispersion forces."}, "values": {"volume_Å3_per_atom": 12.24, "density_g_per_cm3": 4.66, "formation_energy_eV_per_atom": -2.723, "band_gap_eV": 4.06, "least_direct_gap_eV": 4.12, "magnetic_order": "none"}, "structure": {"cell": {"a": 8.085, "c": 4.972}, "sites": [["Ca", "3e", 0.4234, 0, 0], ["Ga", "3f", 0.7461, 0, 0.5], ["Ta", "1a", 0, 0, 0], ["Si", "2d", "1/3", "2/3", 0.5512], ["O", "2d", "1/3", "2/3", 0.2286], ["O", "6g", 0.082, 0.2253, 0.2364], ["O", "6g", 0.1541, 0.6782, 0.6934]], "relaxed_in": "PBEsol", "starting_structure": "a measured one from the Crystallography Open Database", "before_relaxation": {"space_group": "P321", "cell": {"a": 8.108, "c": 4.985}, "sites": [["Ca", "3e", 0.4241, 0, 0], ["Ga", "3f", 0.7457, 0, 0.5], ["Ta", "1a", 0, 0, 0], ["Si", "2d", "1/3", "2/3", 0.5502], ["O", "2d", "1/3", "2/3", 0.2305], ["O", "6g", 0.0849, 0.225, 0.2367], ["O", "6g", 0.1572, 0.6806, 0.6871]]}}, "measured": ["Measured at an unlisted temperature: a = 8.108 Å and c = 4.985 Å (Zeitschrift für Kristallographie - New Crystal Structures 218, 389, 2003; COD 8100499). The relaxed volume is 0.8% smaller. In the measured cell, the relaxed fractional coordinates put every atom within 0.04 Å of its measured place."], "notes_on_the_results": {"notes": ["Relaxed Ca₃Ga₃TaSi₂O₁₄: space group P321, 23 atoms in the primitive cell, 12.24 Å³ per atom, 4.66 g/cm³", "Neighbours: Ca has 8 O (4 at 2.33 to 2.36 and 4 at 2.67 to 2.86 Å). Ga has 4 O (2 at 1.84 and 2 at 1.86 Å) [GaO₄ tetrahedron, angles 102 to 128°]. Ta has 6 O at 1.98 Å [TaO₆ octahedron, angles 83 to 102°]. Si has 4 O (1 at 1.60 and 3 at 1.66 Å) [SiO₄ tetrahedron, angles 103 to 115°]. O1 has 1 Si at 1.60 Å and 3 Ca at 2.67 Å. O2 has 1 Ga at 1.84 Å, 1 Ta at 1.98 Å (Ga–O–Ta 115°) and 1 Ca at 2.33 Å. O3 has 1 Si at 1.66 Å, 1 Ga at 1.86 Å (Si–O–Ga 122°) and 2 Ca at 2.36 and 2.86 Å. The shortest Ga–Si distance is 3.08 Å, Ga–Ta 3.22 Å, Ca–Si 3.29 Å, Ca–Ta 3.42 Å, Ga–Ga 3.56 Å and Ca–Ga 3.60 Å.", "Formation energy: −2.723 eV per atom, from fcc Ca (space group Fm-3m), α-Ga (space group Cmce), bcc Ta (space group Im-3m), Si (space group Fd-3m) and O₂ molecules.", "Magnetism: no moments survive from a start with parallel spins.", "Band gap (PBEsol): 4.06 eV, indirect, from a point near k = (0, 0, 0.33) to Γ. The least direct gap is 4.12 eV, at Γ. Here k is in the reciprocal axes of the conventional cell."]}, "run_times": {"this_calculation": ["The learned potential PET-MAD, first guess at the structure, which DFT may not use (23 atoms): 10 s on 4 vCPUs (AMD EPYC).", "PBEsol single point, 2 runs (23 atoms): 24 s (180 k-points) and 36 s (36 k-points, spin-polarised) on 4 vCPUs (Intel Xeon).", "PBEsol relaxation (23 atoms, 36 k-points, 7 steps): 1.9 min on 4 vCPUs (Intel Xeon).", "PBEsol single point with band energies, 2 runs (23 atoms, 36 k-points): 23 s (bands at 28 k-points) and 68 s (bands at 55 k-points) on 4 vCPUs (Intel Xeon).", "Together these used 18 vCPU-minutes."]}}